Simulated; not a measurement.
{"material": "amorphous SiO₂/largely crystalline HfO₂ with an oxide layer of 75% Ac and 25% Mg", "family": "dipole layers between amorphous silica and largely crystalline hafnia", "design": {"dopant": "Mg", "codopant": "Ac", "share": 75}, "added_cations_1e14_per_cm2": {"Ac": 5.44, "Mg": 1.81}, "method": "Learned potentials made this structure. NEP89 quenched the two films, and PET-MAD relaxed them, and then, with every mass set to 25 u, melted the middle of the stack at 5000 K, held it at 3200 K for 4.5 ps, cooled it to 1400 K in 9 ps and then to 100 K, and relaxed it. r²SCAN at 500 eV (PAW, Γ point, dipole correction) then relaxed it for up to 12 steps, towards 0.12 eV/Å. Atoms tagged 0 stayed where the potentials put them, and those tagged 2 moved as one body. The undoped stacks' and crystalline oxides' values were calculated beforehand in the DFT code, with the same PAW files. A threshold shift is the vacuum step of a blank, which is the same stack with a layer of HfO₂, less this stack's.", "check_against_measurements": "This method missed its check: for six elements, differences between mean shifts were 0.32 V off, where 0.25 was allowed and predicting no change gives 0.44. That supports a large change's direction, and not its size. The other quantities are unchecked. No measured shift was compared for Ac.", "limits": "There is no silicon channel, gate metal or fixed charge, and the layer was put at the interface by hand. The potentials have no explicit long-range electrostatics. PET-MAD's energies favour large dipoles more than r²SCAN's do, so it probably exaggerates differences between layers. The slab's free faces can set its gap. The melt's height is fixed by an assumed volume for each oxide, which the added thickness mostly repeats.", "note": "This is one small glass. Its step scatters from glass to glass by 0.6 to 1.2 V, depending on the layer, so only the mean of many is a prediction. A state's shares are as the DFT code divides it among the atoms, and another division would give other shares.", "zero_of_the_shifts": "The blank only adds HfO₂ to HfO₂, which should shift nothing, yet its vacuum step lies 0.26 ± 0.05 V from that of the stack with no layer, for an unknown cause. So the zero of these shifts is unsure by about that much, and those from the blank were mostly more negative than the measured ones.", "threshold_shift_of_all_cells_V": {"mean": -0.437, "standard_error": 0.076, "cells": 127, "mean_from_the_stack_with_no_layer": -0.168}, "r2SCAN": {"vacuum_step_hafnia_less_silica_eV": -1.159, "slab_gap_eV": 4.015, "highest_filled_state_shares": {"O": 0.95, "Si": 0.0, "Hf": 0.04, "Ac": 0.01, "Mg": 0.01}, "lowest_empty_state_shares": {"O": 0.45, "Si": 0.0, "Hf": 0.53, "Ac": 0.01, "Mg": 0.0}, "threshold_shift_V": -0.449, "largest_force_left_eV_per_angstrom": 0.118, "dopants": {"Ac": {"effective_coordination_number": 5.8, "oxygen_bond_angstrom": 2.568, "share_of_its_oxygens_on_Si": 0.42, "share_of_its_oxygens_on_Hf": 0.84}, "Mg": {"effective_coordination_number": 4.28, "oxygen_bond_angstrom": 2.054, "share_of_its_oxygens_on_Si": 0.5, "share_of_its_oxygens_on_Hf": 0.88}}, "Si_O_Si_bridges": 38, "oxygens_on_one_Si": 20, "O_O_bonds": 0}, "structure_from_the_learned_potentials": {"cell_angstrom": [10.5, 10.5, 29.0], "elements": "O O O Si O Si O Si O O O Si Si O Si O Si O O Si O O O Si Si O O O Si Si O Si O Si O Si O Si O Si O O Si O Si O O O O Si O O O O O O O O O O Si O Si O Si O O O O O Si O Hf Hf O Hf O O O O O O Hf O Hf Hf O Hf O Hf O O O O O Hf Hf Hf O O Hf O Hf O O O O Hf Hf O O O Hf O O O Hf O O Hf O O O Hf O O O O O O Hf O Hf O O O Hf O O Hf O O Hf O O O Ac Ac Ac O Mg Ac Mg O Ac O O Ac O O O O O", "tags": "1110100110100011111010010000001110010101011001001011010100111100100011102221121221221211112211121112121211212121221211222122212121112122121212211111111111111111111", "positions_angstrom": [[2.53, 5.929, 9.792], [5.179, 9.051, 15.505], [4.52, 0.69, 9.732], [3.048, 6.274, 8.323], [5.721, 5.632, 9.604], [3.704, 4.766, 5.858], [3.866, 1.414, 7.368], [5.371, 1.356, 10.954], [0.172, 8.316, 11.904], [5.513, 8.206, 5.243], [5.99, 2.871, 10.451], [8.765, 9.824, 6.176], [5.03, 0.634, 8.185], [2.208, 0.648, 5.419], [9.524, 9.54, 15.284], [3.684, 7.23, 14.118], [5.626, 7.122, 8.863], [8.139, 8.592, 11.379], [8.475, 1.562, 9.715], [8.962, 6.721, 6.367], [6.286, 0.917, 20.229], [8.94, 5.704, 7.647], [10.147, 10.12, 5.331], [2.343, 4.968, 11.065], [7.987, 1.631, 8.162], [7.657, 6.452, 5.396], [0.04, 3.918, 8.804], [5.44, 9.821, 7.293], [5.764, 9.775, 5.686], [8.961, 4.293, 8.443], [9.177, 7.955, 15.437], [6.546, 8.865, 11.21], [2.164, 3.436, 10.423], [3.611, 1.467, 5.768], [2.461, 5.691, 5.255], [6.378, 2.498, 19.674], [8.666, 0.412, 7.365], [9.046, 1.655, 11.218], [1.766, 6.825, 7.502], [0.955, 10.188, 9.053], [6.324, 6.992, 7.44], [8.062, 4.442, 9.813], [4.604, 7.512, 15.463], [6.371, 1.542, 8.235], [6.106, 6.777, 5.835], [5.99, 6.679, 15.026], [8.414, 3.063, 7.513], [5.112, 5.533, 5.432], [2.031, 9.751, 10.183], [1.471, 6.856, 5.893], [6.235, 8.344, 9.702], [10.033, 9.491, 9.554], [4.819, 0.511, 5.091], [4.724, 1.858, 12.346], [8.879, 8.308, 6.772], [3.665, 5.16, 12.0], [3.632, 4.993, 7.478], [3.628, 3.132, 5.445], [1.058, 5.306, 11.941], [0.869, 1.364, 9.131], [9.618, 9.221, 11.114], [4.043, 7.032, 16.895], [1.202, 9.896, 5.838], [1.726, 8.403, 5.358], [6.517, 4.438, 10.391], [1.096, 9.805, 7.442], [4.09, 7.516, 8.521], [7.354, 10.024, 5.359], [8.108, 2.415, 12.285], [1.791, 4.108, 17.585], [0.783, 2.829, 9.8], [10.402, 6.494, 5.625], [4.188, 9.408, 23.475], [9.445, 9.403, 23.487], [5.335, 0.654, 23.909], [10.104, 9.443, 19.985], [9.577, 4.525, 19.879], [0.409, 2.402, 22.09], [6.947, 5.584, 18.234], [5.66, 5.906, 22.09], [5.331, 4.157, 23.904], [6.87, 7.552, 20.265], [4.184, 5.904, 23.474], [8.191, 2.403, 21.904], [4.963, 0.568, 15.962], [1.526, 0.654, 22.372], [8.65, 2.667, 16.321], [1.633, 10.396, 15.87], [10.339, 2.202, 18.218], [0.915, 5.273, 18.968], [0.412, 9.404, 22.092], [8.186, 5.906, 21.903], [7.145, 8.371, 17.658], [6.348, 0.497, 17.445], [4.597, 8.588, 19.126], [1.521, 7.653, 22.368], [8.24, 6.051, 19.639], [6.417, 2.987, 13.301], [9.775, 7.335, 19.234], [2.895, 0.659, 23.848], [0.035, 3.489, 16.484], [0.088, 7.649, 23.902], [8.425, 0.906, 17.259], [5.33, 7.655, 23.906], [4.059, 2.364, 16.294], [10.134, 5.399, 17.267], [8.149, 0.655, 23.866], [5.098, 6.072, 13.078], [4.185, 2.404, 23.477], [8.571, 10.252, 19.044], [2.934, 5.901, 21.885], [9.572, 0.242, 11.764], [1.522, 4.152, 22.37], [2.94, 9.415, 21.887], [2.374, 6.638, 19.076], [5.666, 9.407, 22.095], [9.652, 2.487, 20.025], [4.963, 4.261, 14.152], [2.891, 4.156, 23.843], [9.443, 2.4, 23.487], [0.406, 5.902, 22.087], [7.848, 2.372, 18.881], [8.146, 7.655, 23.86], [6.776, 4.155, 22.386], [0.088, 4.151, 23.904], [5.08, 2.945, 18.797], [2.938, 2.402, 21.886], [10.105, 10.226, 16.715], [2.892, 7.656, 23.837], [6.32, 0.017, 11.334], [6.466, 9.382, 19.079], [5.672, 7.905, 12.197], [9.44, 5.901, 23.486], [1.338, 9.188, 19.194], [8.145, 4.154, 23.86], [8.195, 9.412, 21.904], [2.816, 8.424, 18.087], [0.092, 0.652, 23.907], [0.297, 0.783, 20.4], [6.78, 0.656, 22.389], [6.115, 1.758, 14.803], [5.665, 2.405, 22.096], [6.775, 7.656, 22.387], [1.512, 8.379, 16.518], [10.323, 2.708, 11.162], [0.303, 9.867, 14.319], [2.87, 2.856, 14.231], [9.55, 4.695, 12.898], [4.793, 6.072, 19.513], [3.238, 10.385, 17.244], [7.166, 8.327, 15.745], [2.229, 9.09, 12.416], [10.262, 7.367, 16.963], [0.499, 3.922, 14.573], [6.462, 4.062, 16.402], [3.015, 0.288, 14.433], [8.064, 10.25, 15.377], [2.768, 2.161, 18.523], [1.566, 3.876, 20.207], [6.562, 4.899, 11.963], [6.678, 4.025, 20.362], [1.363, 1.87, 16.083], [7.642, 4.199, 14.334]]}, "structure_after_r2SCAN": {"cell_angstrom": [10.5, 10.5, 29.0], "elements": "O O O Si O Si O Si O O O Si Si O Si O Si O O Si O O O Si Si O O O Si Si O Si O Si O Si O Si O Si O O Si O Si O O O O Si O O O O O O O O O O Si O Si O Si O O O O O Si O Hf Hf O Hf O O O O O O Hf O Hf Hf O Hf O Hf O O O O O Hf Hf Hf O O Hf O Hf O O O O Hf Hf O O O Hf O O O Hf O O Hf O O O Hf O O O O O O Hf O Hf O O O Hf O O Hf O O Hf O O O Ac Ac Ac O Mg Ac Mg O Ac O O Ac O O O O O", "tags": "1110100110100011111010010000001110010101011001001011010100111100100011102221121221221211112211121112121211212121221211222122212121112122121212211111111111111111111", "positions_angstrom": [[2.538, 5.948, 9.788], [5.158, 9.058, 15.246], [4.52, 0.706, 9.727], [3.048, 6.274, 8.323], [5.729, 5.653, 9.594], [3.704, 4.766, 5.858], [3.866, 1.414, 7.368], [5.401, 1.384, 10.925], [0.114, 8.202, 11.788], [5.513, 8.206, 5.243], [5.978, 2.904, 10.382], [8.765, 9.824, 6.176], [5.03, 0.634, 8.185], [2.208, 0.648, 5.419], [9.576, 9.421, 14.896], [3.654, 7.168, 13.996], [5.627, 7.138, 8.861], [8.125, 8.594, 11.332], [8.498, 1.565, 9.698], [8.962, 6.721, 6.367], [6.506, 1.039, 19.969], [8.94, 5.704, 7.647], [10.147, 10.12, 5.331], [2.395, 4.918, 11.006], [7.987, 1.631, 8.162], [7.657, 6.452, 5.396], [0.04, 3.918, 8.804], [5.44, 9.821, 7.293], [5.764, 9.775, 5.686], [8.961, 4.293, 8.443], [9.246, 7.842, 15.108], [6.544, 8.888, 11.173], [2.216, 3.413, 10.321], [3.611, 1.467, 5.768], [2.461, 5.691, 5.255], [6.498, 2.604, 19.391], [8.666, 0.412, 7.365], [9.09, 1.646, 11.198], [1.766, 6.825, 7.502], [0.952, 10.192, 9.037], [6.324, 6.992, 7.44], [8.076, 4.456, 9.806], [4.573, 7.532, 15.327], [6.371, 1.542, 8.235], [6.106, 6.777, 5.835], [5.957, 6.67, 14.91], [8.414, 3.063, 7.513], [5.112, 5.533, 5.432], [2.031, 9.721, 10.125], [1.471, 6.856, 5.893], [6.223, 8.389, 9.658], [10.014, 9.517, 9.508], [4.819, 0.511, 5.091], [4.806, 1.885, 12.334], [8.879, 8.308, 6.772], [3.732, 5.074, 11.912], [3.632, 4.993, 7.478], [3.628, 3.132, 5.445], [1.142, 5.261, 11.9], [0.89, 1.366, 9.069], [9.61, 9.2, 11.06], [4.005, 7.131, 16.772], [1.202, 9.896, 5.838], [1.726, 8.403, 5.358], [6.525, 4.448, 10.365], [1.096, 9.805, 7.442], [4.09, 7.516, 8.521], [7.354, 10.024, 5.359], [8.131, 2.428, 12.212], [1.926, 4.389, 17.21], [0.806, 2.815, 9.761], [10.402, 6.494, 5.625], [4.47, 9.546, 23.183], [9.727, 9.542, 23.195], [5.617, 0.794, 23.617], [10.055, 9.595, 19.712], [9.789, 4.642, 19.745], [0.691, 2.542, 21.798], [6.943, 5.71, 18.033], [5.942, 6.045, 21.798], [5.613, 4.296, 23.612], [7.1, 7.695, 19.971], [4.466, 6.043, 23.182], [8.473, 2.542, 21.612], [4.842, 0.582, 15.671], [1.808, 0.794, 22.08], [8.848, 2.488, 16.072], [1.6, 10.449, 15.7], [10.736, 2.646, 18.182], [1.048, 5.355, 18.722], [0.694, 9.543, 21.8], [8.468, 6.045, 21.611], [7.256, 8.492, 17.275], [6.212, 0.438, 17.202], [4.676, 8.651, 18.904], [1.803, 7.792, 22.076], [8.388, 6.116, 19.301], [6.503, 2.96, 13.292], [9.846, 7.494, 18.921], [3.177, 0.798, 23.555], [0.054, 3.568, 16.292], [0.37, 7.788, 23.61], [8.219, 0.736, 16.702], [5.612, 7.794, 23.613], [4.11, 2.436, 16.083], [9.997, 5.429, 17.16], [8.431, 0.794, 23.573], [5.136, 6.027, 13.013], [4.467, 2.543, 23.184], [8.601, 10.34, 18.589], [3.216, 6.04, 21.593], [9.576, 0.214, 11.736], [1.804, 4.292, 22.077], [3.222, 9.554, 21.595], [2.319, 6.901, 19.019], [5.948, 9.546, 21.803], [9.505, 2.613, 19.658], [5.024, 4.244, 14.07], [3.173, 4.295, 23.551], [9.725, 2.539, 23.194], [0.688, 6.04, 21.794], [7.842, 2.468, 18.388], [8.428, 7.794, 23.568], [7.058, 4.294, 22.094], [0.37, 4.29, 23.612], [5.171, 3.139, 18.634], [3.22, 2.541, 21.594], [10.02, 10.193, 16.325], [3.174, 7.796, 23.545], [6.34, 0.035, 11.289], [6.54, 9.417, 18.749], [5.682, 7.904, 12.142], [9.722, 6.04, 23.194], [1.37, 9.587, 18.99], [8.427, 4.293, 23.568], [8.477, 9.551, 21.612], [2.799, 8.59, 17.971], [0.374, 0.791, 23.615], [-0.059, 0.935, 20.266], [7.062, 0.795, 22.097], [6.317, 1.725, 14.799], [5.947, 2.544, 21.804], [7.057, 7.795, 22.095], [1.492, 8.446, 16.428], [10.385, 2.672, 11.135], [0.437, 9.759, 14.055], [2.817, 3.012, 14.072], [9.513, 4.889, 12.779], [4.784, 6.156, 19.33], [3.244, 10.466, 17.015], [7.172, 8.274, 15.377], [2.239, 8.897, 12.349], [10.209, 7.423, 16.793], [0.502, 4.032, 14.414], [6.466, 4.054, 16.34], [3.046, 0.335, 14.313], [8.082, 10.09, 14.842], [2.801, 2.332, 18.256], [2.047, 4.203, 19.936], [6.62, 4.915, 11.922], [7.026, 4.067, 20.078], [1.352, 1.916, 15.913], [7.712, 4.219, 14.272]]}, "run_times": ["melt and quench of 2 cells with the learned potential PET-MAD, 64 runs (163 atoms): 2,132 to 4,833 s each on 4 vCPUs (AMD EPYC, Intel Xeon).", "r²SCAN relaxation, 127 runs (163 atoms): 269 to 2,180 s each on 16 vCPUs (AMD EPYC, Intel Xeon).", "HSE06 single point, 4 runs (163 atoms): 701 to 1,604 s each on 16 vCPUs (AMD EPYC, Intel Xeon)."]}